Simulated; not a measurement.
{"formula": "Mg2GeO4", "space_group": "Fd-3m", "property": "point defect", "of": {"defect": "Ge on Mg's site"}, "method": {"name": "HSE06 supercell at one k-point, with the atoms held where r²SCAN left them after a search in PBEsol, and corrected for its size", "program": "VASP 6.6.1, with our DFT code for the band gap and the permittivities, and pydefect 0.10.1 for the correction", "known_error": "This sort of defect wasn't checked systematically, but donors' levels deeper than 0.1 eV were 0.3 eV from measured ones on average, and anion vacancies' 0.5 eV."}, "notes": ["Charges from +2 to 0 were calculated, in a supercell of 84 atoms whose images lie 10.1 Å apart. There, at one mean-value k-point, away from Γ, VASP relaxed eight defect structures with PBEsol, and then, with r²SCAN, the best at each charge that the defect held. A relaxation stops, often at its first step in the second functional, once it is predicted to gain under 4 meV more in the first or 8 meV in the second, and that gain is counted. One that runs out of steps may have up to 50 meV left. The size correction (after Kumagai and Oba) uses a static permittivity of 8.0.", "Only the nearest neighbours are listed, so longer bonds may be left out.", "The remaining notes are on the crystal's structure and ground state.", "The measured crystal that matches it was made under high pressure, and may be only metastable at normal pressure.", "The gap in r²SCAN is typically 20 to 30% too narrow, by our tests."], "caution": "Some of these results are doubtful; see the notes after them.", "values": {"host_band_gap_eV": 5.22, "stable_charges": [2, 0], "further_charges_may_be_stable": true, "transition_levels": [{"charges": "+2/0", "above_valence_band_eV": 3.97, "below_conduction_band_eV": 1.25}]}, "structure": {"origin_choice": 2, "cell": {"a": 8.248}, "sites": [["Mg", "16c", 0, 0, 0], ["Ge", "8b", 0.375, 0.375, 0.375], ["O", "32e", 0.2502, 0.2502, 0.2502]], "relaxed_in": "r²SCAN", "starting_structure": "a measured one from the Crystallography Open Database"}, "ground_state": {"method": "r²SCAN", "program": "our DFT code", "energy_above_hull_meV_per_atom": 0, "magnetic_order": "none"}, "notes_on_the_results": {"notes": ["VASP then ran HSE06 on three of the defect's structures and on the perfect cell, with the atoms held. Those are the states that were stable in r²SCAN or might become so, and the hybrid hasn't tested any other charge. The valence-band top is the perfect cell's highest level, moved by r²SCAN's step from its k-point to the true top, and the gap of 5.2 eV is HSE06's by our DFT code.", "As the Fermi level rises through the gap, the defect's charge goes from +2 to 0. (+2/0) lies 3.97 eV above the valence-band top and 1.25 eV below the conduction-band bottom. It takes more than one electron at once (negative U), and there the charge +1 lies 0.21 eV higher. No negative state was found to be stable in the gap.", "Counting from the valence-band top, the study from r²SCAN's energies, in the same gap, has (+2/0) at 3.99 eV.", "At a charge of +2, it has 6 O at 1.93 Å, where Mg had 6 O at 2.06 Å. At a charge of 0, it has 6 O at 2.18 to 2.21 Å, where Mg had 6 O at 2.06 Å.", "No run was made at a negative charge, since the search stops where PBEsol shows no level of the defect's own for more electrons, so such a state isn't ruled out.", "HSE06 often makes so wide a gap too narrow, by a few tenths of an eV or, in the widest, by over 2 eV, so levels may lie further from one edge or both than is given, and one just inside the true gap may be missed.", "The remaining notes are on the crystal's structure and ground state.", "Learned potentials relaxed some other structures of this formula and put them higher, and DFT didn't calculate them, so one may still be lower."]}, "run_times": {"this_property": ["Our DFT code, r²SCAN single point (14 atoms, 4×4×4 k-mesh): 2 s on 4 vCPUs (AMD EPYC).", "Our DFT code, HSE06 single point (14 atoms, 4×4×4 k-mesh): 8 s on 16 vCPUs (AMD EPYC).", "Our DFT code, r²SCAN single point with band energies (14 atoms, 5×5×5 k-mesh, bands at 4 k-points): 2 s on 4 vCPUs (AMD EPYC).", "Our DFT code, r²SCAN DFPT Γ-point phonons, permittivity and Born charges with their ground state (14 atoms, 4×4×4 k-mesh, 4×4×4 k-mesh for the field's response in a reduced basis): 1.7 min on 16 vCPUs (Intel Xeon).", "pydefect, finite-size charge corrections, 8 runs: 1 to 2 s each on 4 vCPUs, summing to 15 s.", "Its runs, timed or not, include those on the perfect crystal, and the semilocal search for the defect's structures."]}}